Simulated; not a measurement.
{"formula": "InOF", "space_group": "Fddd", "property": "core-level binding energy in X-ray photoemission", "of": {"line": "O 1s"}, "method": {"name": "HSE06 without the valence electrons' spin–orbit coupling, with a core electron taken out of one atom in a supercell of 48 atoms, and the valence electrons relaxed (ΔSCF)", "program": "dft", "known_error": "In our tests without moments, this calculation in HSE06 missed 25 measured lines of B to Ti by 0.45 eV on average, mostly on the low side."}, "notes": ["The hole leaves the supercell charged. The DFT code adds 0.70 eV for its periodic images, with the electrons' permittivity of 3.4 to 3.5 that it gives in r²SCAN.", "Counted from the valence band's top, an energy tells as much of that top as of the atom's charge, and a spectrum that is counted from the Fermi level would lie higher.", "The energies are the calculation's own, with no measured line to set their scale. In the supercell, the DFT code's search for a lower state of the electrons was off. Satellites, vibrations and surfaces are left out.", "The remaining notes are on the crystal's structure and ground state.", "The gap of an oxide of Zn, Cd, In or tetravalent Sn in r²SCAN is often half the real one."], "values": {"binding_energy_from_the_valence_band_top_eV": 526.71, "counted_from": "the valence band's top"}, "structure": {"origin_choice": 2, "cell": {"a": 7.06, "b": 8.392, "c": 10.225}, "sites": [["In", "16f", 0.125, 0.4246, 0.125], ["O", "16g", 0.125, 0.125, 0.4884], ["F", "16c", 0, 0, 0]], "relaxed_in": "r²SCAN", "starting_structure": "a measured one from the Crystallography Open Database"}, "ground_state": {"method": "r²SCAN", "program": "dft", "energy_above_hull_meV_per_atom": 0, "magnetic_order": "none"}, "notes_on_the_results": {"notes": ["The same calculation in plain r²SCAN gives 528.08 eV. Part of that difference is the core's own, and alike in all of the element's crystals."]}, "run_times": {"this_property": ["HSE06 single point (12 atoms, 32 k-points): 11 s on 16 vCPUs (AMD EPYC).", "r²SCAN DFPT permittivity and Born charges with their ground state (12 atoms, 128 k-points, 128-point k-mesh for the field's response in a reduced basis): 2.4 min on 16 vCPUs (AMD EPYC).", "pydefect, image-charge correction: 2 s on 4 vCPUs (AMD EPYC).", "HSE06 ΔSCF core-level binding energy from a ground state and a spin-polarised core-hole run (48 atoms, 8 k-points): 8.5 min on 16 vCPUs (AMD EPYC).", "r²SCAN single point (12 atoms, 32 k-points): 3 s on 4 vCPUs (Intel Xeon).", "r²SCAN ΔSCF core-level binding energy from a ground state and a spin-polarised core-hole run (48 atoms, 8 k-points): 56 s on 16 vCPUs (Intel Xeon).", "Together these used 3.2 vCPU-hours."]}}